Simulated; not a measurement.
{"series": "A free film of HfO2 with faces that come from the fluorite cube's {100}, 6 layers of cations thick, at its crystal's own lattice, with 1 × (O added as a peroxide) on each face of the cell", "what_changes": "the phase and its face", "about": "These values are gathered from the members' own records, and the series may have further members that aren't given here. A pair of members is compared in the methods that have both. The methods disagree on it if two put it in opposite orders, each by more than any stated margin, and it's otherwise too close to tell if one is within that margin. Signs are counted likewise. A percentage is null where the mean size is within the margin. Agreement between methods doesn't show that they're right.", "quantities": [{"quantity": "the mean surface energy of its two faces, against free O2 at 0 K, in J/m²", "methods_and_checks": ["Single points, in VASP unless another code is named, on r²SCAN+rVV10 structures that the learned potential PET-MAD searched, at 0 K with static nuclei. One-shot HSE06 is HSE06's energy and levels on r²SCAN+rVV10's orbitals, without self-consistency. It hasn't been checked against measurements. A search with twice the effort, from another seed, found a lower form, by over 0.02 J/m², in 3 of 34 films with an ending or moved ions that keep their phase. The largest gain was 0.09 J/m², or 8% of their mean surface energy. The records give the forms so found, but a film with no such start may have missed as much."], "members": [{"member": "antipolar orthorhombic (Pbca), (100)", "note": "The bare film that its change counts from is only metastable, 0.37 J/m² over one that has left the phase, in r²SCAN+rVV10.", "r²SCAN+rVV10": 2.395, "r²SCAN": 2.168, "PBEsol": 2.002, "LDA": 2.144, "one-shot HSE06": 2.107, "HSE06": 2.099}, {"member": "monoclinic (P2₁/c), (001)", "r²SCAN+rVV10": 2.034, "r²SCAN": 1.844, "PBEsol": 1.679, "LDA": 1.743, "one-shot HSE06": 1.781, "HSE06": 1.774}, {"member": "monoclinic (P2₁/c), (010)", "r²SCAN+rVV10": 1.695, "r²SCAN": 1.538, "PBEsol": 1.363, "LDA": 1.432, "one-shot HSE06": 1.515, "HSE06": 1.513}, {"member": "monoclinic (P2₁/c), (100)", "r²SCAN+rVV10": 2.44, "r²SCAN": 2.264, "PBEsol": 2.023, "LDA": 2.081, "one-shot HSE06": 2.209, "HSE06": 2.201}, {"member": "polar orthorhombic (Pca2₁), (010)", "note": "The bare film that its change counts from is only metastable, 0.44 J/m² over one that has left the phase, in r²SCAN+rVV10.", "r²SCAN+rVV10": 2.343, "r²SCAN": 2.125, "PBEsol": 1.96, "LDA": 2.098, "one-shot HSE06": 2.072, "HSE06": 2.064}, {"member": "polar orthorhombic (Pca2₁), (100)", "note": "The bare film that its change counts from is only metastable, 0.06 J/m² over one that has left the phase, in r²SCAN+rVV10.", "r²SCAN+rVV10": 1.957, "r²SCAN": 1.757, "PBEsol": 1.592, "LDA": 1.668, "one-shot HSE06": 1.709, "HSE06": 1.7}, {"member": "tetragonal (P4₂/nmc), (001)", "note": "A film that we count as having left this phase is 0.10 J/m² lower in r²SCAN+rVV10. Any faces with which it leaves its phase are passed over, so its faces needn't be those that it has at other thicknesses. The bare film that its change counts from is only metastable, 0.19 J/m² over one that has left the phase, in r²SCAN+rVV10.", "r²SCAN+rVV10": 1.746, "r²SCAN": 1.544, "PBEsol": 1.404, "LDA": 1.504, "one-shot HSE06": 1.517, "HSE06": 1.512}, {"member": "tetragonal (P4₂/nmc), (110)", "note": "A film that we count as having left this phase is 0.59 J/m² lower in r²SCAN+rVV10. Any faces with which it leaves its phase are passed over, so its faces needn't be those that it has at other thicknesses.", "r²SCAN+rVV10": 2.133, "r²SCAN": 1.924, "PBEsol": 1.767, "LDA": 1.901, "one-shot HSE06": 1.894, "HSE06": 1.889}], "agreement": {"margin": 0.02, "all methods": {"on_each_member's_sign": {"agree": 8, "disagree": 0}, "on_each_pair's_order": {"agree": 25, "disagree": 1, "too_close_to_tell": 2}}, "r²SCAN against r²SCAN+rVV10": {"on_each_member's_sign": {"agree": 8, "disagree": 0}, "on_each_pair's_order": {"agree": 27, "disagree": 0, "too_close_to_tell": 1}, "mean_difference": -0.197, "mean_absolute_difference_as_percent_of_the_mean_size": 9.4, "mean_absolute_difference_in_changes_between_members_as_percent_of_their_mean_size": 7.8}, "PBEsol against r²SCAN+rVV10": {"on_each_member's_sign": {"agree": 8, "disagree": 0}, "on_each_pair's_order": {"agree": 28, "disagree": 0}, "mean_difference": -0.369, "mean_absolute_difference_as_percent_of_the_mean_size": 17.6, "mean_absolute_difference_in_changes_between_members_as_percent_of_their_mean_size": 9.6}, "LDA against r²SCAN+rVV10": {"on_each_member's_sign": {"agree": 8, "disagree": 0}, "on_each_pair's_order": {"agree": 26, "disagree": 1, "too_close_to_tell": 1}, "mean_difference": -0.271, "mean_absolute_difference_as_percent_of_the_mean_size": 13.0, "mean_absolute_difference_in_changes_between_members_as_percent_of_their_mean_size": 13.2}, "one-shot HSE06 against r²SCAN+rVV10": {"on_each_member's_sign": {"agree": 8, "disagree": 0}, "on_each_pair's_order": {"agree": 27, "disagree": 0, "too_close_to_tell": 1}, "mean_difference": -0.242, "mean_absolute_difference_as_percent_of_the_mean_size": 11.6, "mean_absolute_difference_in_changes_between_members_as_percent_of_their_mean_size": 10.7}, "HSE06 against r²SCAN+rVV10": {"on_each_member's_sign": {"agree": 8, "disagree": 0}, "on_each_pair's_order": {"agree": 27, "disagree": 0, "too_close_to_tell": 1}, "mean_difference": -0.249, "mean_absolute_difference_as_percent_of_the_mean_size": 11.9, "mean_absolute_difference_in_changes_between_members_as_percent_of_their_mean_size": 11.3}}}, {"quantity": "the film's energy over the compound's usual crystal, against free O2 at 0 K, in meV per cation", "methods_and_checks": ["Single points, in VASP unless another code is named, on r²SCAN+rVV10 structures that the learned potential PET-MAD searched, at 0 K with static nuclei. One-shot HSE06 is HSE06's energy and levels on r²SCAN+rVV10's orbitals, without self-consistency. It hasn't been checked against measurements. A search with twice the effort, from another seed, found a lower form, by over 0.02 J/m², in 3 of 34 films with an ending or moved ions that keep their phase. The largest gain was 0.09 J/m², or 8% of their mean surface energy. The records give the forms so found, but a film with no such start may have missed as much."], "members": [{"member": "antipolar orthorhombic (Pbca), (100)", "note": "The bare film that its change counts from is only metastable, 0.37 J/m² over one that has left the phase, in r²SCAN+rVV10.", "r²SCAN+rVV10": 679.0, "r²SCAN": 637.1, "PBEsol": 590.0, "LDA": 615.5, "one-shot HSE06": 633.3, "HSE06": 631.8}, {"member": "monoclinic (P2₁/c), (001)", "r²SCAN+rVV10": 557.9, "r²SCAN": 505.8, "PBEsol": 460.4, "LDA": 478.0, "one-shot HSE06": 488.5, "HSE06": 486.5}, {"member": "monoclinic (P2₁/c), (010)", "r²SCAN+rVV10": 464.5, "r²SCAN": 421.6, "PBEsol": 373.7, "LDA": 392.6, "one-shot HSE06": 415.2, "HSE06": 414.6}, {"member": "monoclinic (P2₁/c), (100)", "r²SCAN+rVV10": 690.5, "r²SCAN": 640.7, "PBEsol": 572.5, "LDA": 588.9, "one-shot HSE06": 625.1, "HSE06": 622.9}, {"member": "polar orthorhombic (Pca2₁), (010)", "note": "The bare film that its change counts from is only metastable, 0.44 J/m² over one that has left the phase, in r²SCAN+rVV10.", "r²SCAN+rVV10": 686.3, "r²SCAN": 643.5, "PBEsol": 596.6, "LDA": 623.1, "one-shot HSE06": 639.3, "HSE06": 637.7}, {"member": "polar orthorhombic (Pca2₁), (100)", "note": "The bare film that its change counts from is only metastable, 0.06 J/m² over one that has left the phase, in r²SCAN+rVV10.", "r²SCAN+rVV10": 559.2, "r²SCAN": 523.4, "PBEsol": 478.3, "LDA": 487.1, "one-shot HSE06": 521.0, "HSE06": 519.3}, {"member": "tetragonal (P4₂/nmc), (001)", "note": "A film that we count as having left this phase is 0.10 J/m² lower in r²SCAN+rVV10. Any faces with which it leaves its phase are passed over, so its faces needn't be those that it has at other thicknesses. The bare film that its change counts from is only metastable, 0.19 J/m² over one that has left the phase, in r²SCAN+rVV10.", "r²SCAN+rVV10": 589.4, "r²SCAN": 555.9, "PBEsol": 506.0, "LDA": 512.2, "one-shot HSE06": 556.7, "HSE06": 554.5}, {"member": "tetragonal (P4₂/nmc), (110)", "note": "A film that we count as having left this phase is 0.59 J/m² lower in r²SCAN+rVV10. Any faces with which it leaves its phase are passed over, so its faces needn't be those that it has at other thicknesses.", "r²SCAN+rVV10": 704.8, "r²SCAN": 667.9, "PBEsol": 612.8, "LDA": 628.7, "one-shot HSE06": 667.9, "HSE06": 665.7}], "agreement": {"margin": 3.0, "all methods": {"on_each_member's_sign": {"agree": 8, "disagree": 0}, "on_each_pair's_order": {"agree": 25, "disagree": 2, "too_close_to_tell": 1}}, "r²SCAN against r²SCAN+rVV10": {"on_each_member's_sign": {"agree": 8, "disagree": 0}, "on_each_pair's_order": {"agree": 26, "disagree": 0, "too_close_to_tell": 2}, "mean_difference": -42.0, "mean_absolute_difference_as_percent_of_the_mean_size": 6.8, "mean_absolute_difference_in_changes_between_members_as_percent_of_their_mean_size": 7.8}, "PBEsol against r²SCAN+rVV10": {"on_each_member's_sign": {"agree": 8, "disagree": 0}, "on_each_pair's_order": {"agree": 25, "disagree": 2, "too_close_to_tell": 1}, "mean_difference": -92.7, "mean_absolute_difference_as_percent_of_the_mean_size": 15.0, "mean_absolute_difference_in_changes_between_members_as_percent_of_their_mean_size": 12.1}, "LDA against r²SCAN+rVV10": {"on_each_member's_sign": {"agree": 8, "disagree": 0}, "on_each_pair's_order": {"agree": 25, "disagree": 2, "too_close_to_tell": 1}, "mean_difference": -75.7, "mean_absolute_difference_as_percent_of_the_mean_size": 12.3, "mean_absolute_difference_in_changes_between_members_as_percent_of_their_mean_size": 13.2}, "one-shot HSE06 against r²SCAN+rVV10": {"on_each_member's_sign": {"agree": 8, "disagree": 0}, "on_each_pair's_order": {"agree": 25, "disagree": 2, "too_close_to_tell": 1}, "mean_difference": -48.1, "mean_absolute_difference_as_percent_of_the_mean_size": 7.8, "mean_absolute_difference_in_changes_between_members_as_percent_of_their_mean_size": 15.4}, "HSE06 against r²SCAN+rVV10": {"on_each_member's_sign": {"agree": 8, "disagree": 0}, "on_each_pair's_order": {"agree": 25, "disagree": 2, "too_close_to_tell": 1}, "mean_difference": -49.8, "mean_absolute_difference_as_percent_of_the_mean_size": 8.1, "mean_absolute_difference_in_changes_between_members_as_percent_of_their_mean_size": 15.2}}}, {"quantity": "the film's gap, in eV", "methods_and_checks": ["Single points, in VASP unless another code is named, on r²SCAN+rVV10 structures that the learned potential PET-MAD searched, at 0 K with static nuclei. One-shot HSE06 is HSE06's energy and levels on r²SCAN+rVV10's orbitals, without self-consistency. The crystals' ionisation energies in HSE06, one-shot or self-consistent, against 9 from photoemission on oxides and GaN: 7% off on average (our mark is 10%), and 3 are too large in size; the changes between them are 71% off (mark 50%), and 24 of 27 go the right way. This missed our marks. A search with twice the effort, from another seed, found a lower form, by over 0.02 J/m², in 3 of 34 films with an ending or moved ions that keep their phase. The largest gain was 0.09 J/m², or 8% of their mean surface energy. The records give the forms so found, but a film with no such start may have missed as much. One-shot gaps are wider than self-consistent ones by 10% in TiO2, 32% in CeO2, and within 5% of them in our other compounds that had both."], "members": [{"member": "antipolar orthorhombic (Pbca), (100)", "note": "The bare film that its change counts from is only metastable, 0.37 J/m² over one that has left the phase, in r²SCAN+rVV10.", "r²SCAN+rVV10": 4.3, "one-shot HSE06": 5.71, "HSE06": 5.58}, {"member": "monoclinic (P2₁/c), (001)", "r²SCAN+rVV10": 3.64, "one-shot HSE06": 5.18, "HSE06": 5.11}, {"member": "monoclinic (P2₁/c), (010)", "r²SCAN+rVV10": 4.31, "one-shot HSE06": 5.7, "HSE06": 5.59}, {"member": "monoclinic (P2₁/c), (100)", "r²SCAN+rVV10": 3.27, "one-shot HSE06": 4.61, "HSE06": 4.45}, {"member": "polar orthorhombic (Pca2₁), (010)", "note": "The bare film that its change counts from is only metastable, 0.44 J/m² over one that has left the phase, in r²SCAN+rVV10.", "r²SCAN+rVV10": 4.39, "one-shot HSE06": 5.81, "HSE06": 5.68}, {"member": "polar orthorhombic (Pca2₁), (100)", "note": "The bare film that its change counts from is only metastable, 0.06 J/m² over one that has left the phase, in r²SCAN+rVV10.", "r²SCAN+rVV10": 4.56, "one-shot HSE06": 5.99, "HSE06": 5.87}, {"member": "tetragonal (P4₂/nmc), (001)", "note": "A film that we count as having left this phase is 0.10 J/m² lower in r²SCAN+rVV10. Any faces with which it leaves its phase are passed over, so its faces needn't be those that it has at other thicknesses. The bare film that its change counts from is only metastable, 0.19 J/m² over one that has left the phase, in r²SCAN+rVV10.", "r²SCAN+rVV10": 4.4, "one-shot HSE06": 5.83, "HSE06": 5.7}, {"member": "tetragonal (P4₂/nmc), (110)", "note": "A film that we count as having left this phase is 0.59 J/m² lower in r²SCAN+rVV10. Any faces with which it leaves its phase are passed over, so its faces needn't be those that it has at other thicknesses.", "r²SCAN+rVV10": 4.43, "one-shot HSE06": 5.82, "HSE06": 5.67}], "agreement": {"margin": 0.05, "all methods": {"on_each_member's_sign": {"agree": 8, "disagree": 0}, "on_each_pair's_order": {"agree": 24, "disagree": 0, "too_close_to_tell": 4}}, "one-shot HSE06 against r²SCAN+rVV10": {"on_each_member's_sign": {"agree": 8, "disagree": 0}, "on_each_pair's_order": {"agree": 24, "disagree": 0, "too_close_to_tell": 4}, "mean_difference": 1.42, "mean_absolute_difference_as_percent_of_the_mean_size": 34.1, "mean_absolute_difference_in_changes_between_members_as_percent_of_their_mean_size": 12.9}, "HSE06 against r²SCAN+rVV10": {"on_each_member's_sign": {"agree": 8, "disagree": 0}, "on_each_pair's_order": {"agree": 24, "disagree": 0, "too_close_to_tell": 4}, "mean_difference": 1.29, "mean_absolute_difference_as_percent_of_the_mean_size": 31.1, "mean_absolute_difference_in_changes_between_members_as_percent_of_their_mean_size": 18.3}}}, {"quantity": "the crystal's ionisation energy through the film's faces, as their mean, in eV", "methods_and_checks": ["Single points, in VASP unless another code is named, on r²SCAN+rVV10 structures that the learned potential PET-MAD searched, at 0 K with static nuclei. One-shot HSE06 is HSE06's energy and levels on r²SCAN+rVV10's orbitals, without self-consistency. The crystals' ionisation energies in HSE06, one-shot or self-consistent, against 9 from photoemission on oxides and GaN: 7% off on average (our mark is 10%), and 3 are too large in size; the changes between them are 71% off (mark 50%), and 24 of 27 go the right way. This missed our marks. A search with twice the effort, from another seed, found a lower form, by over 0.02 J/m², in 3 of 34 films with an ending or moved ions that keep their phase. The largest gain was 0.09 J/m², or 8% of their mean surface energy. The records give the forms so found, but a film with no such start may have missed as much. One-shot gaps are wider than self-consistent ones by 10% in TiO2, 32% in CeO2, and within 5% of them in our other compounds that had both."], "members": [{"member": "antipolar orthorhombic (Pbca), (100)", "note": "The bare film that its change counts from is only metastable, 0.37 J/m² over one that has left the phase, in r²SCAN+rVV10.", "r²SCAN+rVV10": 7.94, "one-shot HSE06": 8.7, "HSE06": 8.71}, {"member": "monoclinic (P2₁/c), (001)", "r²SCAN+rVV10": 7.91, "one-shot HSE06": 8.65, "HSE06": 8.65}, {"member": "monoclinic (P2₁/c), (010)", "r²SCAN+rVV10": 8.16, "one-shot HSE06": 8.9, "HSE06": 8.94}, {"member": "monoclinic (P2₁/c), (100)", "r²SCAN+rVV10": 8.59, "one-shot HSE06": 9.33, "HSE06": 9.39}, {"member": "polar orthorhombic (Pca2₁), (010)", "note": "The bare film that its change counts from is only metastable, 0.44 J/m² over one that has left the phase, in r²SCAN+rVV10.", "r²SCAN+rVV10": 7.82, "one-shot HSE06": 8.58, "HSE06": 8.6}, {"member": "polar orthorhombic (Pca2₁), (100)", "note": "The bare film that its change counts from is only metastable, 0.06 J/m² over one that has left the phase, in r²SCAN+rVV10.", "r²SCAN+rVV10": 7.82, "one-shot HSE06": 8.57, "HSE06": 8.59}, {"member": "tetragonal (P4₂/nmc), (001)", "note": "A film that we count as having left this phase is 0.10 J/m² lower in r²SCAN+rVV10. Any faces with which it leaves its phase are passed over, so its faces needn't be those that it has at other thicknesses. The bare film that its change counts from is only metastable, 0.19 J/m² over one that has left the phase, in r²SCAN+rVV10.", "r²SCAN+rVV10": 8.24, "one-shot HSE06": 8.96, "HSE06": 9.0}, {"member": "tetragonal (P4₂/nmc), (110)", "note": "A film that we count as having left this phase is 0.59 J/m² lower in r²SCAN+rVV10. Any faces with which it leaves its phase are passed over, so its faces needn't be those that it has at other thicknesses.", "r²SCAN+rVV10": 8.0, "one-shot HSE06": 8.71, "HSE06": 8.75}], "agreement": {"margin": 0.05, "all methods": {"on_each_member's_sign": {"agree": 8, "disagree": 0}, "on_each_pair's_order": {"agree": 24, "disagree": 0, "too_close_to_tell": 4}}, "one-shot HSE06 against r²SCAN+rVV10": {"on_each_member's_sign": {"agree": 8, "disagree": 0}, "on_each_pair's_order": {"agree": 25, "disagree": 0, "too_close_to_tell": 3}, "mean_difference": 0.74, "mean_absolute_difference_as_percent_of_the_mean_size": 9.2, "mean_absolute_difference_in_changes_between_members_as_percent_of_their_mean_size": 7.0}, "HSE06 against r²SCAN+rVV10": {"on_each_member's_sign": {"agree": 8, "disagree": 0}, "on_each_pair's_order": {"agree": 24, "disagree": 0, "too_close_to_tell": 4}, "mean_difference": 0.769, "mean_absolute_difference_as_percent_of_the_mean_size": 9.5, "mean_absolute_difference_in_changes_between_members_as_percent_of_their_mean_size": 7.6}}}, {"quantity": "the energy of the change from the bare film, against free O2 at 0 K, in eV for each (O added as a peroxide)", "methods_and_checks": ["Single points, in VASP unless another code is named, on r²SCAN+rVV10 structures that the learned potential PET-MAD searched, at 0 K with static nuclei. One-shot HSE06 is HSE06's energy and levels on r²SCAN+rVV10's orbitals, without self-consistency. It hasn't been checked against measurements. A search with twice the effort, from another seed, found a lower form, by over 0.02 J/m², in 3 of 34 films with an ending or moved ions that keep their phase. The largest gain was 0.09 J/m², or 8% of their mean surface energy. The records give the forms so found, but a film with no such start may have missed as much."], "members": [{"member": "antipolar orthorhombic (Pbca), (100)", "note": "The bare film that its change counts from is only metastable, 0.37 J/m² over one that has left the phase, in r²SCAN+rVV10.", "r²SCAN+rVV10": 0.039, "r²SCAN": 0.092, "PBEsol": 0.088, "LDA": -0.039, "one-shot HSE06": 0.245, "HSE06": 0.242}, {"member": "monoclinic (P2₁/c), (001)", "r²SCAN+rVV10": 0.001, "r²SCAN": 0.127, "PBEsol": -0.034, "LDA": -0.403, "one-shot HSE06": 0.271, "HSE06": 0.266}, {"member": "monoclinic (P2₁/c), (010)", "r²SCAN+rVV10": -0.166, "r²SCAN": -0.041, "PBEsol": -0.189, "LDA": -0.494, "one-shot HSE06": 0.135, "HSE06": 0.134}, {"member": "monoclinic (P2₁/c), (100)", "r²SCAN+rVV10": 0.405, "r²SCAN": 0.508, "PBEsol": 0.353, "LDA": 0.078, "one-shot HSE06": 0.651, "HSE06": 0.644}, {"member": "polar orthorhombic (Pca2₁), (010)", "note": "The bare film that its change counts from is only metastable, 0.44 J/m² over one that has left the phase, in r²SCAN+rVV10.", "r²SCAN+rVV10": 0.021, "r²SCAN": 0.073, "PBEsol": 0.073, "LDA": -0.054, "one-shot HSE06": 0.227, "HSE06": 0.224}, {"member": "polar orthorhombic (Pca2₁), (100)", "note": "The bare film that its change counts from is only metastable, 0.06 J/m² over one that has left the phase, in r²SCAN+rVV10.", "r²SCAN+rVV10": -0.046, "r²SCAN": 0.087, "PBEsol": -0.065, "LDA": -0.384, "one-shot HSE06": 0.281, "HSE06": 0.277}, {"member": "tetragonal (P4₂/nmc), (001)", "note": "A film that we count as having left this phase is 0.10 J/m² lower in r²SCAN+rVV10. Any faces with which it leaves its phase are passed over, so its faces needn't be those that it has at other thicknesses. The bare film that its change counts from is only metastable, 0.19 J/m² over one that has left the phase, in r²SCAN+rVV10.", "r²SCAN+rVV10": -0.046, "r²SCAN": 0.093, "PBEsol": -0.064, "LDA": -0.388, "one-shot HSE06": 0.293, "HSE06": 0.29}, {"member": "tetragonal (P4₂/nmc), (110)", "note": "A film that we count as having left this phase is 0.59 J/m² lower in r²SCAN+rVV10. Any faces with which it leaves its phase are passed over, so its faces needn't be those that it has at other thicknesses.", "r²SCAN+rVV10": -0.248, "r²SCAN": -0.124, "PBEsol": -0.255, "LDA": -0.572, "one-shot HSE06": 0.046, "HSE06": 0.044}], "agreement": {"margin": 0.03, "all methods": {"on_each_member's_sign": {"agree": 1, "disagree": 7}, "on_each_pair's_order": {"agree": 18, "disagree": 6, "too_close_to_tell": 4}}, "r²SCAN against r²SCAN+rVV10": {"on_each_member's_sign": {"agree": 4, "disagree": 2, "too_close_to_tell": 2}, "on_each_pair's_order": {"agree": 20, "disagree": 1, "too_close_to_tell": 7}, "mean_difference": 0.107, "mean_absolute_difference_as_percent_of_the_mean_size": 88.0, "mean_absolute_difference_in_changes_between_members_as_percent_of_their_mean_size": 18.5}, "PBEsol against r²SCAN+rVV10": {"on_each_member's_sign": {"agree": 6, "disagree": 0, "too_close_to_tell": 2}, "on_each_pair's_order": {"agree": 24, "disagree": 0, "too_close_to_tell": 4}, "mean_difference": -0.00663, "mean_absolute_difference_as_percent_of_the_mean_size": 26.2, "mean_absolute_difference_in_changes_between_members_as_percent_of_their_mean_size": 20.5}, "LDA against r²SCAN+rVV10": {"on_each_member's_sign": {"agree": 5, "disagree": 1, "too_close_to_tell": 2}, "on_each_pair's_order": {"agree": 23, "disagree": 0, "too_close_to_tell": 5}, "mean_difference": -0.277, "mean_absolute_difference_as_percent_of_the_mean_size": 228.0, "mean_absolute_difference_in_changes_between_members_as_percent_of_their_mean_size": 62.7}, "one-shot HSE06 against r²SCAN+rVV10": {"on_each_member's_sign": {"agree": 2, "disagree": 4, "too_close_to_tell": 2}, "on_each_pair's_order": {"agree": 18, "disagree": 4, "too_close_to_tell": 6}, "mean_difference": 0.274, "mean_absolute_difference_as_percent_of_the_mean_size": 225.2, "mean_absolute_difference_in_changes_between_members_as_percent_of_their_mean_size": 29.5}, "HSE06 against r²SCAN+rVV10": {"on_each_member's_sign": {"agree": 2, "disagree": 4, "too_close_to_tell": 2}, "on_each_pair's_order": {"agree": 18, "disagree": 4, "too_close_to_tell": 6}, "mean_difference": 0.27, "mean_absolute_difference_as_percent_of_the_mean_size": 222.3, "mean_absolute_difference_in_changes_between_members_as_percent_of_their_mean_size": 29.8}}}, {"quantity": "the mean surface stress, in N/m", "methods_and_checks": ["Single points, in VASP unless another code is named, on r²SCAN+rVV10 structures that the learned potential PET-MAD searched, at 0 K with static nuclei. One-shot HSE06 is HSE06's energy and levels on r²SCAN+rVV10's orbitals, without self-consistency. It hasn't been checked against measurements. A search with twice the effort, from another seed, found a lower form, by over 0.02 J/m², in 3 of 34 films with an ending or moved ions that keep their phase. The largest gain was 0.09 J/m², or 8% of their mean surface energy. The records give the forms so found, but a film with no such start may have missed as much."], "members": [{"member": "antipolar orthorhombic (Pbca), (100)", "note": "The bare film that its change counts from is only metastable, 0.37 J/m² over one that has left the phase, in r²SCAN+rVV10.", "r²SCAN+rVV10": 3.76}, {"member": "monoclinic (P2₁/c), (001)", "r²SCAN+rVV10": 2.22}, {"member": "monoclinic (P2₁/c), (010)", "r²SCAN+rVV10": 3.02}, {"member": "monoclinic (P2₁/c), (100)", "r²SCAN+rVV10": -0.42}, {"member": "polar orthorhombic (Pca2₁), (010)", "note": "The bare film that its change counts from is only metastable, 0.44 J/m² over one that has left the phase, in r²SCAN+rVV10.", "r²SCAN+rVV10": 3.86}, {"member": "polar orthorhombic (Pca2₁), (100)", "note": "The bare film that its change counts from is only metastable, 0.06 J/m² over one that has left the phase, in r²SCAN+rVV10.", "r²SCAN+rVV10": 1.16}, {"member": "tetragonal (P4₂/nmc), (001)", "note": "A film that we count as having left this phase is 0.10 J/m² lower in r²SCAN+rVV10. Any faces with which it leaves its phase are passed over, so its faces needn't be those that it has at other thicknesses. The bare film that its change counts from is only metastable, 0.19 J/m² over one that has left the phase, in r²SCAN+rVV10.", "r²SCAN+rVV10": 2.5}, {"member": "tetragonal (P4₂/nmc), (110)", "note": "A film that we count as having left this phase is 0.59 J/m² lower in r²SCAN+rVV10. Any faces with which it leaves its phase are passed over, so its faces needn't be those that it has at other thicknesses.", "r²SCAN+rVV10": 4.39}]}, {"quantity": "the polar shift in the film's middle, as a percentage of the crystal's", "methods_and_checks": ["Single points, in VASP unless another code is named, on r²SCAN+rVV10 structures that the learned potential PET-MAD searched, at 0 K with static nuclei. One-shot HSE06 is HSE06's energy and levels on r²SCAN+rVV10's orbitals, without self-consistency. It hasn't been checked against measurements. A search with twice the effort, from another seed, found a lower form, by over 0.02 J/m², in 3 of 34 films with an ending or moved ions that keep their phase. The largest gain was 0.09 J/m², or 8% of their mean surface energy. The records give the forms so found, but a film with no such start may have missed as much."], "members": [{"member": "polar orthorhombic (Pca2₁), (010)", "note": "The bare film that its change counts from is only metastable, 0.44 J/m² over one that has left the phase, in r²SCAN+rVV10.", "r²SCAN+rVV10": 95.0}, {"member": "polar orthorhombic (Pca2₁), (100)", "note": "The bare film that its change counts from is only metastable, 0.06 J/m² over one that has left the phase, in r²SCAN+rVV10.", "r²SCAN+rVV10": 89.0}]}]}